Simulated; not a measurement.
{"formula": "Zr4RhCu", "space_group": "P4/mmm", "property": "optical response and colour of a metal", "method": {"name": "r²SCAN", "program": "dft", "known_error": "In our tests on 21 metals, its reflectance near 633 nm missed the measured one by 4 percentage points in the median, but by 19 to 28 in copper, TiN and AuAl₂, and in an earlier test by 38 in VN."}, "notes": ["The spectrum is that of independent particles, without local fields or spin–orbit coupling. The free electrons' damping isn't calculated, but taken as 0.1 eV. The transitions between bands are smeared by 0.1 eV, and their lifetimes, which would smooth peaks and dips, are left out.", "A reflectance is a flat surface's at normal incidence, and the colour is that of its mirror reflection in daylight. They and ε are means over polarisations. The film is free-standing and has that mean ε, and the sunlight is AM1.5G. The sphere is far smaller than the wavelength, and a value for a range is a mean over photon energy.", "The lowest plasmon is taken as the first energy at which ε₁ rises through zero with an ε₂ under 2, or under 5 if that zero is sharp. The strongest peak of energy loss can lie far higher. Over 8 eV ε₁ often grazes zero, so the plasmon can be many eV wide, and another zero could have counted. Its energy hasn't been tested against measurement."], "caution": "The crystal's structure or ground state is in some doubt; see the notes after the results.", "structure": {"cell": {"a": 3.271, "c": 10.874}, "sites": [["Zr", "2g", 0, 0, 0.3432], ["Zr", "2h", 0.5, 0.5, 0.1513], ["Rh", "1a", 0, 0, 0], ["Cu", "1d", 0.5, 0.5, 0.5]], "relaxed_in": "r²SCAN", "starting_structure": "a calculated one from the Open Quantum Materials Database"}, "values": {"unscreened_plasma_energy_of_free_electrons_eV": 3.65, "least_unscreened_plasma_energy_over_polarisations_eV": 2.85, "polarisation_of_plasmon_and_onset": "across c", "lowest_plasmon_eV": 13.2, "interband_onset_eV": null, "reflectance_percent": {"450 nm": 58, "550 nm": 61, "633 nm": 58, "650 nm": 58}, "permittivity_at_633_nm": {"ε1": 1.3, "ε2": 28}, "interband_ε2": {"0.5 eV": 84, "0.75 eV": 60, "1 eV": 43, "1.25 eV": 36, "1.5 eV": 25, "2 eV": 28, "3 eV": 14, "5 eV": 11}, "colour_CIELAB": {"L*": 82, "a*": -1, "b*": 3, "C*": 3}, "sunlight_absorbed_by_an_opaque_piece_percent": 39, "daylight_through_a_10_nm_film_percent": 18, "width_of_hyperbolic_range_eV": 0.0, "absorption_of_a_small_sphere_in_water_um2_per_um3": {"400 to 700 nm": 14, "700 to 1350 nm": 4.7}, "mean_interband_ε2_from_800_to_2500_nm": 46}, "ground_state": {"method": "r²SCAN", "program": "dft", "energy_above_hull_meV_per_atom": 25, "magnetic_order": "none"}, "notes_on_the_results": {"notes": ["The free electrons' plasma energy is 3.65 eV (4.0 across c and 2.8 along c). The plasmon is given for light polarised across c, where the crystal conducts best. That polarisation's ε₁ first rises through zero at 1.49 eV, but with an ε₂ of 22 that is too damped to count as a plasmon. The lowest zero that is sharp, or has little loss, is the plasmon at 13.20 eV.", "Up to 8 eV, the mean ε₂ of the transitions between bands has a local peak of 13 at 4.2 eV. For light polarised across c, the ε₂ of the transitions between bands is already over 1 at 0.3 eV, the lowest energy that is looked at, so no onset is given. A clear window, in which it stays under 1 just above the plasmon, is looked for only where the plasmon lies under 5 eV.", "At 633 nm, by axis, ε is 3.2 + 28i across c and −2.6 + 26i along c. Depending on the polarisation, it reflects 58% across c and 60% along c, a contrast of 2 points.", "The absorption of a small sphere of it in water has no strong, clear peak between 0.5 and 5 eV, but rises to 48 μm² per μm³ by 5 eV. The sphere's plasmon needs ε₁ near −3.5 and a small ε₂.", "From 3.40 eV to 4.32 eV, ε₁ is negative for one polarisation and positive for another, and that is the widest of several such stretches. But to count as hyperbolic it has to be larger in size than ε₂ in both, and no such range is 0.05 eV wide. Within that stretch it comes nearest at 3.51 eV, where ε is −1.9 + 12i across c and 1.4 + 8.4i along c.", "The remaining notes are on the crystal's structure and ground state.", "The crystal lies 25 meV per atom above another structure of this formula, one from our own calculations in space group P4/nbm."]}, "run_times": {"this_property": ["r²SCAN single point with independent-particle optics (6 atoms, 484 k-points, 242-point k-mesh for the optics, 104 bands, k·p interpolation between the k-points): 1.7 min on 4 vCPUs (Intel Xeon)."]}}